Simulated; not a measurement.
{"formula": "Li2Mg2RuPdSn2", "space_group": "P-4m2", "property": "relaxed structure and formation energy", "method": {"name": "r²SCAN", "program": "dft", "known_error": "On alloys and other crystals with few anions or none in our tests, it missed measured formation enthalpies by 0.05 eV per atom and volumes by 1.5% on average. Its competing phases and elements may have used any of our builds. Put on one zero, their energies agreed within 0.13 meV per atom in nine of ten, but about one magnetic run in fifty ended in another state."}, "notes": ["A learned potential took the relaxation's first steps, and DFT finished it. No distortion of lower symmetry was looked for, except any that an order of spins or orbitals brings, so the crystal may be unstable against one.", "The values with spin–orbit coupling rest on a further run, with no atom moved. All the others leave it out.", "The hull is built from a list of measured and predicted phases of these elements, in the same method. Most of those were relaxed by a learned potential and then loosely by DFT, which in a few left the potential's cell as it was.", "In our tests the cohesive energies of 22 transition metals missed by 0.4 eV per atom on average, and a compound carries its elements' errors in proportion.", "The states at the Fermi level are averaged over about 0.1 eV.", "A label such as Li1 counts that element's sites, in the structure's order.", "Our list of phases has no other structure of this formula, so none was compared.", "r²SCAN puts grey tin, the reference for Sn, about 0.1 eV per atom too far below white tin, the metal (against the real difference in Mehl et al., arXiv:2010.07168). So a metal's formation energy can be about 0.1 eV too high for each Sn atom, as our fit to measured intermetallics also finds, with a wide scatter. That changes its energy above the hull only where elemental Sn is a competing phase."], "structure": {"cell": {"a": 4.535, "c": 6.435}, "sites": [["Li", "1a", 0, 0, 0], ["Li", "1c", 0.5, 0.5, 0.5], ["Mg", "2g", 0, 0.5, 0.2501], ["Ru", "1b", 0.5, 0.5, 0], ["Pd", "1d", 0, 0, 0.5], ["Sn", "2g", 0, 0.5, 0.7615]], "relaxed_in": "r²SCAN", "before_relaxation": {"source": "a calculated one from the Open Quantum Materials Database", "space_group": "P-4m2", "cell": {"a": 4.563, "c": 6.458}, "sites": [["Li", "1a", 0, 0, 0], ["Li", "1c", 0.5, 0.5, 0.5], ["Mg", "2g", 0, 0.5, 0.2479], ["Ru", "1b", 0.5, 0.5, 0], ["Pd", "1d", 0, 0, 0.5], ["Sn", "2g", 0, 0.5, 0.7611]]}}, "values": {"formation_energy_eV_per_atom": -0.427, "energy_above_hull_meV_per_atom": 12, "cohesive_energy_eV_per_atom": 3.36, "band_gap_eV": 0.0, "states_at_fermi_level_per_eV_per_atom": 0.44, "unenhanced_sommerfeld_coefficient_mJ_per_K2_per_mol_of_atoms": 1.04, "density_g_per_cm3": 6.37, "volume_Å3_per_atom": 16.54, "magnetic_order": "none", "formation_energy_with_spin_orbit_eV_per_atom": -0.426, "band_gap_with_spin_orbit_eV": 0.0, "states_at_fermi_level_with_spin_orbit_per_eV_per_atom": 0.44, "dimensions_of_bonding": 3, "is_polar": false, "nearest_neighbours_Å": {"Li–Sn": 2.74, "Ru–Sn": 2.74, "Li–Mg": 2.78, "Mg–Pd": 2.78}, "neighbours": {"Li1": "4 Sn at 2.74 Å, 4 Mg at 2.78 Å, 4 Ru at 3.21 Å and 2 Pd at 3.22 Å", "Li2": "4 Mg at 2.78 Å, 4 Sn at 2.82 Å, 4 Pd at 3.21 Å and 2 Ru at 3.22 Å", "Mg": "4 Li at 2.78 Å, 2 Pd at 2.78 Å, 2 Ru at 2.78 Å and 6 Sn (1 at 3.14, 4 at 3.21 and 1 at 3.29 Å)", "Ru": "4 Sn at 2.74 Å, 4 Mg at 2.78 Å and 6 Li (4 at 3.21 and 2 at 3.22 Å)", "Pd": "4 Mg at 2.78 Å, 4 Sn at 2.82 Å and 6 Li (4 at 3.21 and 2 at 3.22 Å)", "Sn": "4 Li (2 at 2.74 and 2 at 2.82 Å), 2 Ru at 2.74 Å, 2 Pd at 2.82 Å and 6 Mg (1 at 3.14, 4 at 3.21 and 1 at 3.29 Å)"}, "lowest_mixture_of_other_formulas": [{"formula": "LiMgPdSn", "space_group": "F-43m", "share_of_atoms": 0.5, "formation_energy_eV_per_atom": -0.596, "structure_is_from": "the Materials Project"}, {"formula": "Li9Mg3Sn4", "space_group": "P-42m", "share_of_atoms": 0.222, "formation_energy_eV_per_atom": -0.419, "structure_is_from": "our own calculations"}, {"formula": "MgRuSn", "space_group": "P4/nmm", "share_of_atoms": 0.208, "formation_energy_eV_per_atom": -0.215, "structure_is_from": "OQMD"}, {"formula": "Ru", "share_of_atoms": 0.046}, {"formula": "Mg3Ru2", "space_group": "P4_132", "share_of_atoms": 0.023, "formation_energy_eV_per_atom": -0.138, "structure_is_from": "the Materials Project"}], "energy_above_that_mixture_meV_per_atom": 12}, "notes_on_the_results": {"notes": ["The formation energy is relative to bcc Li, hcp Mg, hcp Ru, fcc Pd (ferromagnetic in r²SCAN, unlike the real metal; the moments lower that metal by about 10 meV per Pd atom) and grey Sn.", "No lower state came from starting with parallel or opposed spins."]}, "run_times": {"relaxation_and_ground_state": ["The learned potential PET-MAD, first guess at the structure, which DFT may not use (8 atoms): 13 s on 4 vCPUs (Intel Xeon).", "r²SCAN single point, 8 runs: from 14 s (8 atoms, 256 k-points, light settings) to 47 s (16 atoms, 128 k-points, spin-polarised, light settings) on 4 vCPUs (Intel Xeon), summing to 4.0 min.", "r²SCAN single point (16 atoms, 128 k-points, spin-polarised, light settings): 21 s on 16 vCPUs (Intel Xeon).", "r²SCAN relaxation (8 atoms, 256 k-points, 5 steps): 23 s on 4 vCPUs (Intel Xeon).", "r²SCAN single point with band energies (8 atoms, 360 k-points, bands at 160 k-points): 29 s on 4 vCPUs (Intel Xeon).", "r²SCAN single point with density of states (8 atoms, 245 k-points, 1,960-point k-mesh for the density of states): 23 s on 4 vCPUs (Intel Xeon).", "r²SCAN+SOC single point with density of states (8 atoms, 245 k-points, 1,960-point k-mesh for the density of states): 66 s on 16 vCPUs (Intel Xeon).", "Together these used 45 vCPU-minutes."]}}